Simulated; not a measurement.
{"fragment": "CCCHCO", "formula": "C4HO", "face": "W(110)", "about": "Part of a network of reactions for the thermal atomic layer deposition of W on itself. The slab was cut from the crystal at rev-vdW-DF2's lattice (a = 3.172 Å), and is 6.7 Å thick, with its lowest 50% of atoms held. In rev-vdW-DF2's tests of this slab with Cl, CO and an adatom, a finer k-mesh than the energies' moved an energy of adsorption by up to 0.04 eV (2.1%), a wider cell (where the site was the same) by 0.010 eV (0.5%), and more held layers by 0.02 eV (0.8%), where the percentages are of those energies' mean size.", "method": "Plane-wave PAW DFT. rev-vdW-DF2 made the structures and vibrations, from starts that learned potentials proposed, and r²SCAN+rVV10, optB88-vdW and RPBE are single points on those structures. optB88-vdW is close kin to rev-vdW-DF2, so their agreement shows little, and RPBE has no dispersion, so it binds large fragments too weakly. A star marks what is adsorbed. Each fragment is alone in its cell on a clean face, where a film that grows is crowded and rough. Energies are electronic, with no zero-point energy unless they say so. The slab is W64, with its lowest 32 atoms held, in a cell of 1.14 nm² by 22.5 Å, with a dipole correction. Its k-mesh is 3×3 for structures and 3×3 for energies, which are extrapolated from a Gaussian smearing of 0.2 eV. Each energy had a search for lower electronic states. rev-vdW-DF2's also tested for a magnet, and the other methods have spin only where it found one. Free molecules and solids were relaxed in rev-vdW-DF2 too, in cells and meshes of their own, and each method has one cutoff for them and the slab. Atoms count as bonded within 1.22 times the sum of their covalent radii plus 0.1 Å, and hollows of different stacking aren't told apart. Wavenumbers are with the slab held still, so by the reduced mass the stretch of a bond to one of its atoms is too low, by up to about half where that atom is much the lighter.", "search": "The learned potential PET-MAD relaxed 112 starts, which were made by docking it at random sites. It then tried 96 changes to the lowest. Another learned potential relaxed 144 more starts. DFT relaxed 5 of the proposed structures.", "known_errors": ["Against 9 binding energies of H, O and small molecules on Ru, Rh and Ir, derived from measurements, the mean absolute error was 0.33 eV (29% of the mean size) in rev-vdW-DF2, 0.49 (43%) in r²SCAN+rVV10, 0.33 (29%) in optB88-vdW and 0.29 (25%) in RPBE. In rev-vdW-DF2, all of them were too strong. RPBE's error is mostly that of NH₃ and two alkanes, which it binds too weakly or not at all. In rev-vdW-DF2, 7 differences between them of over 0.2 eV (0.61 on average) were 25% off, and 100% had the right sign. So rev-vdW-DF2 missed our pass mark (0.2 eV and 25%, with differences under 50% off and 85% right in sign). Trends between faces are barely tested. No measured case had a halogen, a precursor or a large ligand, or was on Mo or a compound.", "A random 75 early fragments were searched again, about three times as hard and from another seed. In rev-vdW-DF2 that found a state over 0.1 eV lower (3% of a mean formation energy) in 6 of them, by at most 0.8 eV. The larger ones among them had had about 50 to 65 starts on PET-MAD, where later ones have 112."], "first_starts_that_became_something_else_on_PET-MAD": {"CHCC* + CO*": 1}, "formation_energy_eV": {"reaction": "4 CH4(g) + H2O(g) → CCCHCO* + 8.5 H2(g)", "rev-vdW-DF2": 3.06, "r²SCAN+rVV10": 3.41, "optB88-vdW": 3.17, "RPBE": 4.61, "range": "1.55 eV, 44% of their mean size (0.35 eV without RPBE)", "signs": "agree"}, "in_rev-vdW-DF2": {"bonded": "C to 3 W (×3); C to 1 W; O to 1 W", "bonds_to_the_slab_Å": {"C1–W(s)": [2.04, 2.22, 2.23], "C2–W(s)": [2.2, 2.21, 2.48], "C3–W(s)": [2.3], "C5–W(s)": [2.2, 2.4, 2.42], "O6–W(s)": [1.98]}, "own_bonds_Å": {"C1–C2": 1.4, "C2–C3": 1.44, "C3–H4": 1.1, "C3–C5": 1.45, "C5–O6": 1.38}, "bader_charge_e": -2.34, "bader_charges_e": {"C1": -0.78, "C2": -0.57, "C3": -0.1, "H4": 0.08, "C5": 0.04, "O6": -1.02}, "work_function_eV": {"clean": 5.02, "with_it": 5.05}, "d_band_centre_of_the_bonded_atoms_when_clean_eV": 0.0, "largest_move_of_a_slab_atom_Å": 0.23, "wavenumbers_cm-1": "170 216 279 379 400 410 440 454 504 561 622 770 917 967 1118 1239 1428 3038", "poses_and_their_eV_above_it_on_the_structures_mesh": [["C to 3 W (×3); C to 1 W; O to 1 W", 0.0], ["C to 3 W (×3); C to 1 W; O to 2 W", 0.06], ["C to 3 W (×2); C to 2 W; C to 1 W; O to 1 W", 0.41], ["C to 3 W (×3); C to 1 W; O to 2 W", 0.46], ["C to 3 W; C to 2 W (×2); C to 1 W; O to 2 W", 0.63]], "structure_Å": "C1 0.00 0.00 1.38; C2 0.98 -0.98 1.51; C3 1.82 -1.93 2.21; H4 2.47 -1.66 3.04; C5 1.80 -3.28 1.68; O6 2.82 -4.10 2.10; W(s) -0.42 -1.66 -0.04; W(s) -1.28 0.97 0.12; W(s) 1.51 0.94 0.03; W(s) 2.47 -1.65 0.02; W(s) 0.58 -4.21 0.11; W(s) 3.40 -4.28 0.21"}, "run_times": ["a search for a fragment's poses with the learned potential PET-MAD (70 atoms): 344 s on 16 vCPUs (AMD EPYC).", "relaxations with a learned potential, and not DFT (70 atoms): 14 s on one shared H100.", "rev-vdW-DF2 relaxation of a slab, 6 runs (64 to 70 atoms): 78 to 254 s each on 16 vCPUs (AMD EPYC, Intel Xeon).", "rev-vdW-DF2 single point on a slab, with a search for lower electronic states, 4 runs (64 to 70 atoms): 35 to 579 s each on 16 vCPUs (AMD EPYC, Intel Xeon).", "r²SCAN+rVV10 single point on a slab, with a search for lower electronic states, 2 runs (64 to 70 atoms): 196 to 208 s each on 16 vCPUs (Intel Xeon).", "optB88-vdW single point on a slab, with a search for lower electronic states, 2 runs (64 to 70 atoms): 66 to 75 s each on 16 vCPUs (AMD EPYC, Intel Xeon).", "RPBE single point on a slab, with a search for lower electronic states, 2 runs (64 to 70 atoms): 36 to 70 s each on 16 vCPUs (AMD EPYC, Intel Xeon).", "rev-vdW-DF2 force constants of an adsorbate by finite differences in the DFT code (70 atoms): 1,336 s on 16 vCPUs (Intel Xeon)."]}